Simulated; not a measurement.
{"formula": "BeAlSiO4(OH)", "space_group": "P2_1/c", "property": "the elastic constants, and the bulk, shear and Young's moduli", "method": {"name": "small strains, starting from the crystal as relaxed in r²SCAN", "program": "our DFT code", "run_in": "r²SCAN", "as_run": ["Our DFT code strained the relaxed crystal, in r²SCAN."], "in_general": "The cell is strained slightly along each independent direction, its atoms are relaxed, and the elastic constants are read from the stresses, in the ground state's own method and magnetic order. The moduli are Hill's means for a dense polycrystal at 0 K. They say how a perfect crystal gives at first, and nothing of when it yields or breaks. Our DFT code, VASP or ABINIT gives the forces and stresses, and our own scripts fit the constants to them. Outside our DFT code they also relax the atoms, and they correct VASP's stress for its cutoff."}, "notes": ["Our DFT code strained the relaxed crystal, in r²SCAN."], "values": {"bulk_modulus_in_GPa": 158, "shear_modulus_in_GPa": 101, "Young's_modulus_in_GPa": 249}, "structure": {"cell": {"a": 4.632, "b": 14.328, "c": 4.778, "beta": 100.26}, "sites": [["Be", "4e", 0.043, 0.1989, 0.3262], ["Al", "4e", 0.4574, 0.555, 0.2486], ["H", "4e", 0.512, 0.2043, 0.4783], ["Si", "4e", 0.0362, 0.6004, 0.6771], ["O", "4e", 0.0261, 0.7002, 0.8434], ["O", "4e", 0.1517, 0.6229, 0.3789], ["O", "4e", 0.2631, 0.5324, 0.8815], ["O", "4e", 0.2891, 0.0532, 0.8991], ["O", "4e", 0.3789, 0.168, 0.3418]], "relaxed_in": "r²SCAN", "starting_structure": "a measured one from the Crystallography Open Database"}, "notes_on_the_results": {"notes": ["Elastic constants in GPa (atoms relaxed under strains of about 1%, x along a and y in the plane of a and b): C₁₁ = 296, C₁₂ = 86.4, C₁₃ = 104, C₂₂ = 263, C₂₃ = 81.8, C₃₃ = 326, C₄₄ = 109, C₅₅ = 115, C₆₆ = 82.7, C₁₅ = 16.8, C₂₅ = 16.3, C₃₅ = −10.3, C₄₆ = 12.8.", "A polycrystal, by Hill's mean: bulk modulus 158 GPa, shear modulus 101 GPa, Young's modulus 249 GPa, Poisson's ratio 0.24."]}, "run_times": {"this_calculation": ["Our DFT code, r²SCAN relaxation in a fixed cell for the elastic constants, 9 runs (36 atoms, 72 k-points): from 14 s (4 steps) to 35 s (6 steps) on 16 vCPUs, summing to 3.0 min."]}}